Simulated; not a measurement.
{"formula": "Hf5Co4In", "space_group": "P4/mmm", "property": "orbital make-up of the electronic states", "method": {"name": "r²SCAN, with Löwdin's projections of the states", "program": "our DFT code", "known_error": "In our tests on 61 crystals, our DFT code and VASP agreed within 0.05 eV on a centre and 1 point on a share nine times in ten, but another choice of orbitals often changes a share by 10 to 60% of itself, and typically moves a centre by 0.1 eV, or by 0.3 for an early metal's d and 0.7 for a metal's p."}, "notes": ["Our DFT code projects the states on free atoms' orbitals, made orthogonal by Löwdin's method, and our own script averages over energy, so counts and shares are approximate.", "A shell's centre is the mean energy of the middle 80% of its filled states, over all its element's atoms, and its marks are the means around their 10% and 90% points. Its count includes its share of the bonds, so a formally empty shell has one too.", "Energies are from the Fermi level, and states are counted down to −12 eV, or −17 for Hf 5d, In 5s and In 5p. A shell may have gaps between its marks, so its centre is a mean and needn't be a level. Weight in a distant band can pull a mark far out, and the centre too.", "Densities of states are of both spins, and are converged to about 5%, except beside narrow peaks and in dips. Those at the Fermi level are averaged over about 0.1 eV, so beside a steep edge they take in its tail.", "The rest of the states lies in shells that aren't named, such as most elements' outer s, or in no orbital, as between the atoms. Most metals' empty p shells aren't projected on, so their neighbours' counts and shares take in part of that weight.", "These states are calculated without spin–orbit coupling, which would split Hf 5d and In 5p.", "The remaining notes are on the crystal's structure and ground state.", "r²SCAN puts the magnetic metals Cr, Fe and Co too low in energy beside many of their compounds, so one that has been made can seem unstable, most of all where that element is among its competing phases.", "r²SCAN can give a metal moments that are too large, or that the real one lacks, and can choose the wrong order."], "caution": "The crystal's structure or ground state is in some doubt; see the notes after the results.", "values": {"filled_shells": {"Hf 5d": {"electrons_per_atom": 3.2, "centre_eV": -2.49, "lower_mark_eV": -4.6, "upper_mark_eV": -0.5}, "Co 3d": {"electrons_per_atom": 7.7, "centre_eV": -2.54, "lower_mark_eV": -3.9, "upper_mark_eV": -1.4}, "In 5s": {"electrons_per_atom": 1.0, "centre_eV": -6.28, "lower_mark_eV": -8.8, "upper_mark_eV": -3.0}, "In 5p": {"electrons_per_atom": 2.4, "centre_eV": -3.04, "lower_mark_eV": -7.0, "upper_mark_eV": -0.7}}, "states_at_the_fermi_level_per_eV_per_atom": 0.49, "mean_states_per_eV_per_atom_in_ranges_from_the_fermi_level": {"−1.5 to 0 eV": 0.66, "−0.3 to 0 eV": 0.49, "0 to 0.3 eV": 0.43, "0 to 1.5 eV": 0.82}, "shares_at_the_fermi_level_percent": {"Hf 5d": 64, "Co 3d": 18, "In 5p": 6, "the rest": 12}, "states_at_the_fermi_level_per_eV_per_atom_of_its_element": {"Hf 5d": 0.63, "Co 3d": 0.22, "In 5s": 0.011, "In 5p": 0.29}}, "structure": {"cell": {"a": 3.153, "c": 17.166}, "sites": [["Hf", "1a", 0, 0, 0], ["Hf", "2g", 0, 0, 0.1848], ["Hf", "2g", 0, 0, 0.3706], ["Co", "2h", 0.5, 0.5, 0.0928], ["Co", "2h", 0.5, 0.5, 0.2768], ["In", "1d", 0.5, 0.5, 0.5]], "relaxed_in": "r²SCAN", "starting_structure": "a calculated one from the Alexandria database"}, "ground_state": {"method": "r²SCAN", "program": "our DFT code", "energy_above_hull_meV_per_atom": 29, "magnetic_order": "antiferromagnetic", "kind_of_order_is_decided_in_this_method": false}, "notes_on_the_results": {"notes": ["Within 1.5 eV of the Fermi level the density of states, per eV and atom and averaged over about 0.1 eV, is highest (1.54) at +1.25 eV. Within 1.5 eV of the Fermi level it is lowest (0.42) at +0.20 eV.", "The remaining notes are on the crystal's structure and ground state.", "The magnetic order is undecided, since the lowest states are too close to rank with confidence."]}, "run_times": {"this_property": ["Our DFT code, r²SCAN single point with density of states (20 atoms, 363 k-points, 1,323-point k-mesh for the density of states, spin-polarised): 2.8 min on 16 vCPUs (Intel Xeon)."]}}